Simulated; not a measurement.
{"formula": "Sr2V2O7", "space_group": "P-1", "property": "dielectric response", "method": {"name": "r²SCAN perturbation theory, at 0 K", "program": "dft", "known_error": "In our tests against measurements, in r²SCAN, electronic permittivities under 5, in transition metals' compounds, were typically 10% off (4 crystals), and static ones under 20 were 4% off (85, mostly measured at room temperature)."}, "notes": ["The indices and the reflectance, at normal incidence, hold well below the gap and above the vibrations, and the polarisability is by Clausius and Mossotti's relation. A single permittivity is a mean over directions, and the single index and the reflectance follow from the mean electronic permittivity. The principal indices are listed lowest first, and the birefringence is their spread.", "Tensors have x along a and y in the plane of a and b, and a Born tensor is that of the atom at its site's listed position, with a row for each direction of the field. An element's sites are numbered in the structure's order.", "The listed frequencies are harmonic, at Γ and transverse, with each degenerate set given once. Stability away from Γ wasn't calculated.", "The remaining notes are on the crystal's structure and ground state.", "In our tests on thirteen oxides of pentavalent V, the gap in r²SCAN was from 13% narrower than the measured one to 30% wider, and more often wider."], "values": {"static_permittivity": 10.5, "electronic_permittivity": 3.42, "ionic_permittivity": 7.12, "refractive_index": 1.85, "principal_refractive_indices": [1.828, 1.842, 1.879], "birefringence": 0.051, "reflectance_below_the_gap": 0.089, "electronic_polarisability_Å3_per_formula_unit": 17.1, "static_permittivity_tensor": [[10.5, -0.6, -0.6], [-0.6, 10.8, 0.7], [-0.6, 0.7, 10.3]], "electronic_permittivity_tensor": [[3.4, -0.01, -0.05], [-0.01, 3.36, -0.03], [-0.05, -0.03, 3.51]], "born_charges_e": [{"site": "Sr1", "mean": 2.76, "tensor": [[2.6, -0.36, 0.08], [-0.03, 2.9, -0.19], [-0.03, -0.24, 2.77]]}, {"site": "Sr2", "mean": 2.76, "tensor": [[2.69, 0.37, 0.16], [-0.03, 2.7, 0.11], [0.16, 0.23, 2.88]]}, {"site": "Sr3", "mean": 2.67, "tensor": [[2.76, 0.23, -0.23], [-0.14, 2.54, 0.34], [-0.32, 0.1, 2.71]]}, {"site": "Sr4", "mean": 2.68, "tensor": [[2.91, -0.08, -0.14], [0.07, 2.49, -0.12], [-0.33, 0, 2.64]]}, {"site": "V1", "mean": 3.45, "tensor": [[3.74, 0.38, 0.14], [-0.21, 3.08, -0.36], [0.29, 0.28, 3.54]]}, {"site": "V2", "mean": 3.4, "tensor": [[3.07, -0.01, -0.42], [-0.2, 3.57, -0.24], [0.12, -0.26, 3.56]]}, {"site": "V3", "mean": 3.41, "tensor": [[3.14, -0.28, 0.08], [0.17, 3.46, 0.07], [-0.51, -0.05, 3.64]]}, {"site": "V4", "mean": 3.4, "tensor": [[3.49, -0.38, -0.22], [0.3, 3.04, 0.05], [0.07, -0.5, 3.67]]}, {"site": "O1", "mean": -1.81, "tensor": [[-2.31, -1.06, 0.4], [-0.73, -1.77, 0.17], [0.4, 0.3, -1.36]]}, {"site": "O2", "mean": -1.71, "tensor": [[-2.4, -0.47, 0.77], [-0.6, -1.16, 0.42], [0.78, 0.33, -1.56]]}, {"site": "O3", "mean": -1.59, "tensor": [[-1.17, 0.48, -0.29], [0.65, -2.26, 0.79], [-0.43, 0.65, -1.33]]}, {"site": "O4", "mean": -1.95, "tensor": [[-1.19, -0.28, 0.16], [-0.26, -1.83, 1.52], [0.29, 1.57, -2.83]]}, {"site": "O5", "mean": -1.71, "tensor": [[-1.76, 0.28, -0.88], [0.31, -1.04, 0.56], [-0.76, 0.45, -2.32]]}, {"site": "O6", "mean": -1.77, "tensor": [[-2.03, 0.43, 0.61], [0.42, -1.4, -0.51], [0.58, -0.65, -1.89]]}, {"site": "O7", "mean": -1.54, "tensor": [[-1.3, -0.27, -0.4], [-0.48, -1.78, -0.61], [-0.62, -0.59, -1.54]]}, {"site": "O8", "mean": -1.81, "tensor": [[-1.87, -0.75, 0.52], [-0.88, -2.02, 0.54], [0.63, 0.68, -1.54]]}, {"site": "O9", "mean": -1.95, "tensor": [[-1.84, 0.23, -1.43], [0.27, -1.28, 0.17], [-1.55, 0.3, -2.74]]}, {"site": "O10", "mean": -1.84, "tensor": [[-1.86, 0.76, 0.15], [1.0, -2.29, -0.47], [0.31, -0.38, -1.38]]}, {"site": "O11", "mean": -1.66, "tensor": [[-1.0, -0.45, -0.15], [-0.67, -2.43, -0.75], [-0.21, -0.77, -1.54]]}, {"site": "O12", "mean": -1.7, "tensor": [[-2.37, 0.81, 0.82], [0.57, -1.12, -0.23], [0.74, -0.27, -1.61]]}, {"site": "O13", "mean": -1.83, "tensor": [[-2.26, 0.76, 0.61], [0.92, -1.74, -0.45], [0.8, -0.5, -1.5]]}, {"site": "O14", "mean": -1.66, "tensor": [[-1.06, -0.32, -0.37], [-0.42, -1.66, -0.82], [-0.41, -0.7, -2.27]]}], "infrared_active_frequencies_cm-1": [48, 50, 60, 70, 86, 93, 110, 114, 122, 125, 130, 135, 136, 139, 147, 152, 163, 167, 172, 176, 180, 192, 200, 201, 205, 212, 218, 233, 253, 256, 270, 274, 278, 324, 325, 349, 356, 362, 371, 378, 381, 386, 390, 400, 407, 414, 423, 594, 598, 730, 765, 819, 832, 845, 862, 868, 887, 896, 904, 909, 913, 932, 948], "permittivity_that_each_adds": [0.36, 0.05, 0.34, 0.22, 0.46, 0.0, 0.51, 0.53, 0.1, 0.03, 0.3, 0.08, 0.36, 0.76, 0.28, 0.24, 0.39, 0.03, 0.1, 0.12, 0.11, 0.16, 0.1, 0.04, 0.05, 0.1, 0.0, 0.05, 0.01, 0.03, 0.02, 0.02, 0.0, 0.01, 0.01, 0.0, 0.0, 0.01, 0.01, 0.06, 0.06, 0.0, 0.02, 0.0, 0.03, 0.01, 0.01, 0.01, 0.02, 0.25, 0.1, 0.17, 0.13, 0.02, 0.02, 0.02, 0.04, 0.06, 0.0, 0.04, 0.02, 0.01, 0.01], "other_optical_frequencies_cm-1": [46, 62, 67, 71, 76, 84, 90, 95, 97, 104, 107, 117, 124, 135, 138, 139, 144, 149, 156, 160, 168, 176, 183, 185, 194, 199, 204, 207, 213, 224, 239, 255, 260, 270, 276, 288, 342, 345, 350, 356, 368, 376, 378, 390, 391, 398, 403, 405, 415, 419, 599, 600, 725, 741, 827, 839, 851, 864, 868, 883, 898, 905, 911, 924, 926, 936], "highest_polar_longitudinal_frequency_cm-1": 970}, "structure": {"cell": {"a": 7.051, "b": 7.098, "c": 12.981, "alpha": 99.21, "beta": 93.59, "gamma": 90.84}, "sites": [["Sr", "2i", 0.0751, 0.3419, 0.3444], ["Sr", "2i", 0.2469, 0.7335, 0.1536], ["Sr", "2i", 0.329, 0.2857, 0.6389], ["Sr", "2i", 0.3656, 0.874, 0.862], ["V", "2i", 0.1581, 0.8188, 0.4172], ["V", "2i", 0.1649, 0.196, 0.0891], ["V", "2i", 0.2205, 0.3987, 0.8909], ["V", "2i", 0.4453, 0.802, 0.6132], ["O", "2i", 0.0088, 0.3266, 0.5455], ["O", "2i", 0.0075, 0.8715, 0.8407], ["O", "2i", 0.0495, 0.9711, 0.3505], ["O", "2i", 0.0732, 0.2826, 0.9722], ["O", "2i", 0.0742, 0.4341, 0.7887], ["O", "2i", 0.3004, 0.6747, 0.3405], ["O", "2i", 0.3013, 0.3628, 0.1651], ["O", "2i", 0.3025, 0.6585, 0.6705], ["O", "2i", 0.3042, 0.9362, 0.5304], ["O", "2i", 0.3089, 0.0091, 0.0534], ["O", "2i", 0.3132, 0.6032, 0.9575], ["O", "2i", 0.3842, 0.3183, 0.4508], ["O", "2i", 0.3914, 0.2525, 0.8405], ["O", "2i", 0.4587, 0.034, 0.2901]], "relaxed_in": "r²SCAN", "starting_structure": "a calculated one from the Materials Project"}, "ground_state": {"method": "r²SCAN", "program": "dft", "energy_above_hull_meV_per_atom": 0, "magnetic_order": "none"}, "notes_on_the_results": {"notes": ["Of the 7.12 that the ions add to the mean permittivity, 0.76 comes from the vibration at 139 cm⁻¹ (kinetic energy 57% Sr, 27% O and 16% V). The lowest vibration that adds 0.1 or more is at 48 cm⁻¹ (54% Sr, 26% O and 21% V), and adds 0.36. The polar vibrations' mean frequency, weighted by what each adds and taken over inverse squares, is 107 cm⁻¹.", "The lowest optical vibration's kinetic energy is 68% Sr, 18% O and 14% V, and the highest one's 74% O and 26% V.", "The structure's symmetry forbids piezoelectricity."]}, "run_times": {"this_property": ["r²SCAN DFPT Γ-point phonons, permittivity and Born charges with their ground state (44 atoms, 18 k-points): 76 min on 16 vCPUs (AMD EPYC)."]}}